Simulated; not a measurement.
{"formula": "Ga2O3", "space_group": "C2/m", "property": "a dopant's or impurity's charge states, levels and formation energy", "of": {"defect": "Ti on Ga's site", "site": ["Ga", "4i", 0.3413, 0, 0.1856]}, "series": ["Guests on Ga's site in Ga2O3 (C2/m)", "Ti on Ga's site in different crystals"], "results": {"r²SCAN": {"method": {"name": "r²SCAN supercell at one k-point, searched from several starting structures in PBEsol, corrected for its size, and set against HSE06's band edges, with the energies of the states that are stable or nearly so from a larger supercell of 160 atoms", "program": "VASP 6.6.1 for the supercells and the alignment of the band edges, and our DFT code for the host's permittivities, gap in HSE06 and competing phases, with our own scripts for the search, the relaxations and the size correction", "known_error": "As it's run here, against 45 measured levels of 3d metals on a site (19 in Si or Ge), this method was 0.21 eV off on average, or 17% of the gap (101% at worst), and mostly too high, where guessing mid-gap is 24% off. Any that it didn't find in the gap (8) count as at its edge. That missed our pass mark, since it often mistook the change from one guest to another. As it's run here, 30 levels of 3d metals were 0.19 eV from measured ones on average, or 22% of their mean depth, and mostly too high. Any that it didn't find in the gap (1) count as at its edge. The tests of the method as it's run here weren't blind: the calculation, and our rules for which values count, were refined after results on those cases had been seen, though nothing was fitted to them. With earlier builds and no larger supercell, a blind test passed our mark on 28 levels of Ti to Cu, nearly all in tetrahedral semiconductors, whose depths were 0.18 eV from measured ones on average (21% of the mean depth), though both in gaps of over 3.5 eV were 0.8 eV too high. Formation energies were checked only for 8 interstitial 3d metals in Si, and were 0.43 eV (16%) from measured ones on average, and mostly too low.", "formation_energies": "They are VASP's, all lowered by 0.09 eV, which is our DFT code's difference from it on single points at a charge of +1, each with its own elements. That is because VASP's PAW files here are lighter."}, "values": {"host_band_gap_in_HSE06_eV": 4.2, "stable_charges": [1, 0], "further_charges_may_be_stable": true, "transition_levels": [{"charges": "+1/0", "above_valence_band_eV": null, "below_conduction_band_eV": null}], "formation_energy_with_fermi_level_at_valence_band_top_eV": {"+1": -3.13, "0": null}, "formation_energy_with_fermi_level_in_mid_gap_eV": -1.04, "growth_for_these_energies": {"favours_the_defect": "most", "chemical_potentials_from_elements_at_0_K_eV": {"Ti": -3.27, "Ga": -0.17}, "in_equilibrium_with": ["solid GaO from our own calculations", "solid TiO₂ from the Materials Project"]}, "unpaired_electrons": {"+1": 0, "0": 1}}, "bader_charges": {"method": "Bader's partition of r²SCAN's density in our DFT code, on VASP's structures and spins, in units of e. They are usually much smaller than formal charges.", "by_the_cell's_charge": {"+1": {"guest": 2.38, "atom_that_it_replaces": 2.03, "nearest_neighbours": [{"element": "O", "count": 6, "mean_charge": -1.29, "in_the_perfect_crystal": -1.33}]}}}, "second_code": {"method": "Our DFT code repeated the stable states in r²SCAN as single points on VASP's structures and spins, with its own PAW files and its own energies of the elements. It then searched each for a lower electronic state, with the spin free and the atoms held. The structures, the band edges, any change in a larger supercell and any hydrogen-like estimate are taken from the first calculation, so those aren't checked. For a localised carrier only the closed shell at its structure was repeated, since its energy is taken from that.", "formation_energy_from_the_elements_in_mid_gap": {"VASP_eV": -4.05, "dft_eV": -4.14, "difference_as_percent": -2.1}, "search_by_charge": {"+1": "It found no state more than 0.05 eV lower."}}}, "HSE06": {"method": {"name": "HSE06 supercell at one k-point, with the atoms relaxed from where r²SCAN left them after a search in PBEsol, and corrected for its size, with r²SCAN's changes of energy in a larger supercell of 160 atoms", "program": "Our DFT code, after the semilocal runs in VASP 6.6.1, with our own scripts for the search, the relaxations and the size correction", "known_error": "As it's run here, against 45 measured levels of 3d metals on a site (19 in Si or Ge), this method was 0.18 eV off on average, or 16% of the gap (101% at worst), where guessing mid-gap is 24% off. Any that it didn't find in the gap (7) count as at its edge. That missed our pass mark, since it often mistook the change from one guest to another. As it's run here, 30 levels of 3d metals were 0.18 eV from measured ones on average, or 21% of their mean depth. Any that it didn't find in the gap (5) count as at its edge. The tests of the method as it's run here weren't blind: the calculation, and our rules for which values count, were refined after results on those cases had been seen, though nothing was fitted to them."}, "values": {"host_band_gap_eV": 4.21, "stable_charges": [1, 0], "further_charges_may_be_stable": true, "transition_levels": [{"charges": "+1/0", "above_valence_band_eV": 3.51, "below_conduction_band_eV": 0.7}], "capture_of_a_carrier": {"charge_before": 0, "captures": "hole", "zero_phonon_line_eV": 3.51, "relaxation_energy_eV": 1.06, "mean_phonon_energy_meV": 75, "huang_rhys_factor": 14.1, "classical_barrier_to_nonradiative_capture_eV": 1.4, "emission_peak_if_radiative_eV": 2.45, "emission_width_at_300_K_eV": 0.7}}}, "DD-RSH-CAM": {"method": {"name": "DD-RSH-CAM supercell at one k-point, with the atoms relaxed from where r²SCAN left them after a search in PBEsol, and corrected for its size, with r²SCAN's changes of energy in a larger supercell of 160 atoms", "program": "Our DFT code, after the semilocal runs in VASP 6.6.1, with our own scripts for the search, the relaxations and the size correction", "known_error": "As it's run here, against 42 measured levels of 3d metals on a site (19 in Si or Ge), this method was 0.23 eV off on average, or 19% of the gap (89% at worst), where guessing mid-gap is 24% off. Any that it didn't find in the gap (7) count as at its edge. That missed our pass mark, since it often mistook the change from one guest to another. It gave no value for 3 more. As it's run here, 27 levels of 3d metals were 0.44 eV from measured ones on average, or 51% of their mean depth. We count that as a miss. Any that it didn't find in the gap (7) count as at its edge. It gave no value for 3 more, which may be the harder ones. The tests of the method as it's run here weren't blind: the calculation, and our rules for which values count, were refined after results on those cases had been seen, though nothing was fitted to them."}, "values": {"host_band_gap_eV": 5.72, "stable_charges": [1, 0], "further_charges_may_be_stable": true, "transition_levels": [{"charges": "+1/0", "above_valence_band_eV": 4.23, "below_conduction_band_eV": 1.49}], "capture_of_a_carrier": {"charge_before": 0, "captures": "hole", "zero_phonon_line_eV": 4.23, "relaxation_energy_eV": 1.15, "mean_phonon_energy_meV": 78, "huang_rhys_factor": 14.8, "classical_barrier_to_nonradiative_capture_eV": 2.06, "emission_peak_if_radiative_eV": 3.08, "emission_width_at_300_K_eV": 0.74}}}}, "agreement": "The functionals r²SCAN, HSE06 and DD-RSH-CAM agree that this defect can turn positive (a donor level), and that it is stable at a charge of +1 and 0. A level counts here however deep it is, and needn't dope the crystal. Further charges may be stable in each. The one level that can be compared is (+1/0): HSE06 and DD-RSH-CAM put it 83% and 74% of the way up their gaps, and differ by 9% of the gap. Levels that aren't settled in r²SCAN are left out of this comparison, and may differ more. These results aren't independent: the hybrids start from r²SCAN's structures and spins, or from each other's, and try no other charge, and r²SCAN takes HSE06's band edges.", "formation_energy_from_the_elements_in_mid_gap": {"about": "The guest comes from its element at 0 K, and any atom that it replaces returns to its own, so no compound limits their chemical potentials. The Fermi level is in the middle of HSE06's gap, and each method has its own lowest charge there. The elements have r²SCAN's structures and magnetic orders in each method, but for weak moments and moves worth under 0.05 eV, and any change that r²SCAN found in a larger supercell is added in each. Unless it's noted otherwise, the r²SCAN and rev-vdW-DF2 values are VASP's, shifted by our DFT code's difference from it on single points in r²SCAN. The HSE06 value comes from the same code and supercells as its levels, with no dispersion forces. The rev-vdW-DF2 value comes from single points in VASP on r²SCAN's structures and spins, at each charge within 0.5 eV of the lowest in r²SCAN. HSE06's and rev-vdW-DF2's formation energies haven't been checked against measurements. HSE06's value rests on elemental Ti, and a hybrid is poorly suited to a metal with partly filled d bands.", "r²SCAN": {"program": "VASP, shifted towards our DFT code", "charge": 1, "energy_eV": -4.14}, "HSE06": {"program": "our DFT code", "charge": 1, "energy_eV": -4.22, "by_charge_with_fermi_level_at_valence_band_top_eV": {"+1": -6.32, "0": -2.81}}, "rev-vdW-DF2": {"program": "VASP, shifted towards our DFT code", "charge": 1, "energy_eV": -4.02}, "agreement": {"on_the_sign": "they agree", "spread_eV": 0.2, "spread_as_percent_of_the_mean_size": 5}}, "explaining_quantities": {"about": "These are for the first supercell, and the charges that came out stable, except those whose energy is only an estimate. Each functional relaxes from the last one's structure, and stops once it's predicted to gain under 8 meV more (16 in r²SCAN, after its first step), so distances may be a few hundredths of an Å off its own minimum, or still the last one's. One k-point can split bonds that should be equal, by as much as 6% for a soft centre in a narrow gap, and so a splitting of that size doesn't show a real distortion. A guest's move off its site may be false too. Orbitals are Kohn–Sham ones at the supercell's one k-point, which misses the band edges, and count from that functional's own valence-band top with no correction for the cell's charge, so they aren't transition levels. The nearest atoms needn't all be bonded.", "host_band_edges_on_r²SCAN's_structure_with_the_mean_potentials_aligned": {"r²SCAN": {"valence_band_top_eV": 0.0, "conduction_band_bottom_eV": 3.0}, "HSE06": {"valence_band_top_eV": -0.86, "conduction_band_bottom_eV": 3.34}}, "host_static_permittivity_in_r²SCAN_principal_values": [10.1, 10.5, 12.4], "r²SCAN": {"moments_and_shares": "within VASP's atomic spheres", "nearest_atoms_of_the_replaced_atom_Å": {"O": [1.94, 1.95, 1.95, 2.01, 2.07, 2.07]}, "by_charge": {"+1": {"nearest_atoms_Å": {"O": [1.89, 1.89, 1.92, 2.03, 2.1, 2.1]}, "guest_off_its_site_Å": 0.07, "largest_move_of_a_host_atom_Å": 0.07, "the_cell's_moment_μB": 0, "highest_filled_orbital": {"eV": -0.08, "percent_on_the_guest": 0}, "lowest_empty_orbital": {"eV": 3.06, "percent_on_the_guest": 87}}, "0": {"is_settled": false, "nearest_atoms_Å": {"O": [1.95, 1.99, 1.99, 2.05, 2.14, 2.14]}, "guest_off_its_site_Å": 0.03, "largest_move_of_a_host_atom_Å": 0.06, "percent_of_the_trapped_carrier_on_the_guest": 89}}}, "HSE06": {"moments_and_shares": "Hirshfeld's and Voronoi's, in our DFT code", "nearest_atoms_of_the_replaced_atom_Å": {"O": [1.94, 1.94, 1.94, 2.01, 2.08, 2.08]}, "by_charge": {"+1": {"nearest_atoms_Å": {"O": [1.86, 1.86, 1.91, 2.01, 2.09, 2.09]}, "guest_off_its_site_Å": 0.07, "largest_move_of_a_host_atom_Å": 0.07, "the_cell's_moment_μB": 0, "highest_filled_orbital": {"eV": -0.09, "percent_on_the_guest": 0}, "lowest_empty_orbital": {"eV": 4.67, "percent_on_the_guest": 75}}, "0": {"nearest_atoms_Å": {"O": [1.96, 2.01, 2.01, 2.05, 2.13, 2.14]}, "guest_off_its_site_Å": 0.02, "largest_move_of_a_host_atom_Å": 0.08, "the_cell's_moment_μB": 1, "moment_on_the_guest_μB": 0.87, "highest_filled_orbital": {"eV": 2.9, "percent_on_the_guest": 80}, "lowest_empty_orbital": {"eV": 5.15, "percent_on_the_guest": 1}}}}, "DD-RSH-CAM": {"moments_and_shares": "Hirshfeld's and Voronoi's, in our DFT code", "nearest_atoms_of_the_replaced_atom_Å": {"O": [1.94, 1.94, 1.94, 2.01, 2.08, 2.08]}, "by_charge": {"+1": {"nearest_atoms_Å": {"O": [1.86, 1.86, 1.91, 2.0, 2.08, 2.09]}, "guest_off_its_site_Å": 0.05, "largest_move_of_a_host_atom_Å": 0.06, "the_cell's_moment_μB": 0, "highest_filled_orbital": {"eV": -0.09, "percent_on_the_guest": 0}, "lowest_empty_orbital": {"eV": 6.57, "percent_on_the_guest": 46}}, "0": {"nearest_atoms_Å": {"O": [1.96, 2.01, 2.01, 2.04, 2.14, 2.14]}, "guest_off_its_site_Å": 0.02, "largest_move_of_a_host_atom_Å": 0.08, "the_cell's_moment_μB": 1, "moment_on_the_guest_μB": 0.89, "highest_filled_orbital": {"eV": 2.35, "percent_on_the_guest": 80}, "lowest_empty_orbital": {"eV": 6.71, "percent_on_the_guest": 0}}}}}, "structure": {"host": {"relaxed_in": "r²SCAN", "relaxed_by": "our DFT code", "cell": {"a": 12.256, "b": 3.04, "c": 5.809, "beta": 103.81}, "sites": [["Ga", "4i", 0.0905, 0, 0.2948], ["Ga", "4i", 0.3413, 0, 0.1856], ["O", "4i", 0.1642, 0, 0.6091], ["O", "4i", 0.1733, 0, 0.0635], ["O", "4i", 0.4963, 0, 0.7562]], "starting_structure": "a measured one from the Crystallography Open Database"}, "defect_in_r²SCAN": {"supercell_vectors_Å": [[7.517, 1.52, -5.638], [-6.128, 7.599, -0.002], [4.74, 7.599, 5.643]], "the_16_nearest_atoms_from_the_guest_by_charge_Å": {"+1": [["O", -0.32, -1.49, 1.11], ["O", -0.32, 1.49, 1.11], ["O", 1.91, 0.0, 0.26], ["O", -1.89, 0.0, -0.73], ["O", 0.17, 1.5, -1.45], ["O", 0.17, -1.5, -1.46], ["Ga", 0.0, -3.08, -0.1], ["Ga", 0.0, 3.08, -0.09], ["Ga", -1.73, 1.53, -2.16], ["Ga", -1.73, -1.53, -2.17], ["Ga", 0.13, -1.53, 2.93], ["Ga", 0.12, 1.53, 2.93], ["Ga", -3.27, 0.0, 0.55], ["O", 1.11, 0.0, 3.14], ["Ga", 2.93, 1.54, 0.55], ["Ga", 2.94, -1.54, 0.56]], "0, not settled": [["O", 1.92, 0.0, 0.31], ["O", -0.38, -1.57, 1.16], ["O", -0.38, 1.57, 1.16], ["O", -1.92, 0.0, -0.71], ["O", 0.15, 1.58, -1.43], ["O", 0.14, -1.59, -1.43], ["Ga", -0.02, 3.06, -0.03], ["Ga", -0.02, -3.06, -0.02], ["Ga", -1.74, 1.53, -2.11], ["Ga", -1.74, -1.53, -2.11], ["Ga", 0.09, 1.53, 2.93], ["Ga", 0.09, -1.53, 2.93], ["Ga", -3.26, 0.0, 0.6], ["Ga", 2.91, 1.53, 0.61], ["Ga", 2.91, -1.54, 0.61], ["O", 1.08, 0.0, 3.2]]}}}, "notes": {"on all the methods": ["Charges from +1 to −1 were calculated, in a supercell of 80 atoms whose images lie 9.5 Å apart. There, at one mean-value k-point, away from Γ, VASP relaxed 32 defect structures with PBEsol, and then, with r²SCAN, the best at each charge that the defect held. A relaxation stops, often at its first step in the second functional, once it is predicted to gain under 4 meV more in the first or 8 meV in the second (16 after its first step), and that gain is counted. One that runs out of steps may have up to 50 meV left. The size correction (after Kumagai and Oba) uses a static permittivity of 10.1 to 12.5 by axis. Of the structures in PBEsol, 4 began from random distortions on the reported site, at a charge of +1. Where PBEsol left other forms near the best there, the lowest few were relaxed in r²SCAN too. That stage found no clearly lower state that is counted. Each of two sites of Ga had its own search through the charges. The numbers here are for the site Ga2, on which the defect costs least in r²SCAN, to within 0.05 eV, at a charge of 0.", "The levels on the other site are only for information, and are from r²SCAN's energies in the first supercell, counted from HSE06's valence-band top. On Ga1 it costs 0.26 eV more in mid-gap, and has (+1/0) at 3.48 eV.", "Only the nearest neighbours are listed, so longer bonds may be left out.", "An element's sites are numbered in the order in which the structure lists them.", "Every value leaves out spin–orbit coupling, which in r²SCAN hardly changes the host's gap.", "The host was relaxed with its symmetry kept. On a coarser k-mesh that both codes took, VASP's gap with the supercell's PAW files differs from our DFT code's in HSE06 by −0.022 eV (−0.5%), and in DD-RSH-CAM by −0.020 eV (−0.4%).", "DD-RSH-CAM's share of exact exchange comes from the electronic permittivity in r²SCAN, and wasn't made self-consistent. Fitted to the screening in the random-phase approximation on r²SCAN's bands, its inverse range is 1.48 Å⁻¹.", "The search can still miss a lower structure. In 91 settled defects of a random sample, twelve further random starting structures at each charge that they held lowered the least energy at some Fermi level by over 0.1 eV in 11, in r²SCAN's first supercell. The median of those falls was 0.4 eV (17% of the gap), and the largest 1.9 eV. Counting unstable charges too, 27 of 424 states fell by over 0.1 eV. This record's values include no such further random structures.", "To scale any error here, 0.1 eV is 2.4% of this crystal's gap in HSE06. The tests and other runs of ours that the methods' notes cite mostly used earlier builds of the programs."], "on r²SCAN": ["Aligned by the mean electrostatic potential, HSE06's valence-band top lies 0.86 eV below r²SCAN's, and its conduction-band bottom 0.34 eV above r²SCAN's, whose gap is 3.00 eV with the supercell's settings. Unless it is said below, a deep level stays put while those edges move, so its depth changes by that edge's shift.", "With r²SCAN, VASP also relaxed the states that are stable or nearly so in a larger supercell, of 160 atoms whose images lie 12.2 Å apart, and corrected them likewise. That changed their energies by −0.01 eV at +1 and −0.01 eV at 0 with the electron trapped. The results include those changes, while the structures and the relaxation that follows a capture are the first cell's. Any other charge takes the change of the nearest one that was repeated without a trapped carrier. Counting from the valence-band top, the first cell alone gave (+1/0) at 3.09 eV. Not all of that is settled.", "It isn't known whether the defect can turn negative.", "At a charge of +1, it has 6 O at 1.89 to 2.10 Å, where Ga had 6 O at 1.94 to 2.08 Å. At a charge of 0 the defect has the localised electron. 89% of its orbital is on one Ti. The Ti's 6 bonds to O, of 1.89 to 2.10 Å, lengthen by between 0.02 and 0.11 Å.", "The following capture's numbers are only for information, and aren't settled, since the energy of one of its two charges isn't. At a charge of 0 the defect can capture a hole from the valence-band top, which frees 3.09 eV. The atoms then move, by 1.3 amu^½ Å in mass-weighted distance, and give 0.85 eV to phonons, so the emission peaks at 2.24 eV. Of that relaxation, 0.35 eV is the correction for the cell's size, mostly for the ions' polarisation beyond it. The motion and its forces are only those within the cell. By the forces that set off that motion, the phonons' mean energy is 75 meV, and so the Huang–Rhys factor is 11. That makes the band 0.60 eV wide at half its height in the cold, and 0.63 eV at 300 K. The two states' parabolas cross 1.5 eV up, which is the classical barrier to capture without light. Any error in HSE06's gap passes into these energies.", "Where Ti has a partly filled d or f shell, its levels are less sure, since r²SCAN misplaces such a shell. At a charge of −1 the extra electrons spread widely from each of the search's usual starting structures that settled in PBEsol, whose conduction band lies too low. So four distorted starting structures were relaxed again at a k-point where that band lies 1.19 eV higher. None gave a settled structure with those electrons localised in the gap. A DX centre isn't ruled out.", "At a charge of 0 the electron settles deeply on Ti, whose empty levels r²SCAN may put far too low, so that charge's energy and levels aren't settled.", "These numbers aren't settled, and are only for information. With the Fermi level at the valence-band top, the formation energy came out at −0.05 eV at a charge of 0. A localised carrier's energy is from an orbital of the distorted cell without it, and moves with its band edge from r²SCAN to HSE06. Counted from the valence-band top, the runs put the level (+1/0) at 3.09 eV.", "O₂ is taken as no richer than at 1000 K and 1 bar, and all else is at 0 K. With the Fermi level less than 3.13 eV above the valence-band top its energy is below zero, so it would form until it had pushed the Fermi level back.", "HSE06 often makes so wide a gap too narrow, by a few tenths of an eV or, in the widest, by over 2 eV, so levels may lie further from one edge or both than is given, and one just inside the true gap may be missed. The edges' error also passes into the formation energies of charged states, and of those with a shallow or localised carrier.", "The chemical potentials rest on energies at 0 K in r²SCAN, by our DFT code, of the elements, the host and any competing phases, each relaxed within its symmetry and searched for lower magnetic states in small cells. Those phases were picked from lists of known and predicted crystals by earlier calculations and learned potentials' estimates, so one may have been missed. Unmeasured cells that seem to be only the host with a little of the guest weren't counted.", "The potentials depend on a compound of which our lists have no measured structure. If it isn't really so stable, the defect would usually cost less."], "on HSE06": ["Our DFT code then relaxed the perfect cell and three of the defect's structures in HSE06, on the same lattice. The perfect cell's atoms moved by up to 0.02 Å, which gained 0.03 eV, and the defect's structures were given the same moves beforehand. The valence-band top and the gap of 4.21 eV are HSE06's by our DFT code for the crystal's own cell, whose atoms were relaxed likewise, but on a k-mesh and with its symmetry kept. That widened the gap by 0.01 eV.", "At each structure's end our DFT code searched for a lower electronic state, with the net spin free. The atoms were held in that search, so it can miss a state that is lower only once they have moved. For the states that count it found none more than 0.03 eV lower.", "With r²SCAN, VASP also relaxed the states that are stable or nearly so in a larger supercell, of 160 atoms whose images lie 12.2 Å apart, and corrected them likewise. That changed their energies by −0.01 eV at +1 and −0.01 eV at 0. HSE06 wasn't run in that cell, and its energies at those charges are given the same changes. Any other charge takes the change of the nearest one that was repeated without a trapped carrier. Where its own electron is spread and not trapped, that state takes the change of the one without it.", "As the Fermi level rises through the gap, the defect's charge goes from +1 to 0. (+1/0) lies 3.51 eV above the valence-band top and 0.70 eV below the conduction-band bottom. No negative state was found to be stable in the gap (but no starting structure put a second electron into the first one's distortion).", "Counting from the valence-band top, the study from r²SCAN's energies, in HSE06's gap of 4.20 eV on r²SCAN's structure, has (+1/0) at 3.09 eV. That study's energy at a charge of 0 isn't plain r²SCAN's, whose self-interaction tends to spread a carrier. The trapped electron's energy is taken from its orbital, as calculated in the same structure without that carrier. Not all of that study's levels are settled.", "At a charge of +1, it has 6 O at 1.86 to 2.09 Å, where Ga had 6 O at 1.94 to 2.08 Å. At a charge of 0, with one unpaired electron and 87% of the atoms' spin on one Ti, it has 6 O at 1.96 to 2.14 Å, where Ga had 6 O at 1.94 to 2.08 Å.", "The defect's own relaxation in HSE06 gained 0.02 eV at +1 and 0.01 eV at 0. With self-interaction taken out, the study in r²SCAN traps an electron 1.11 eV from the conduction-band bottom, at a charge of 0. Methods can differ by half an eV or more on such a carrier, even on one structure.", "At a charge of 0 the defect can capture a hole from the valence-band top, which frees 3.51 eV. The atoms then move, by 1.4 amu^½ Å in mass-weighted distance, and give 1.06 eV to phonons, so the emission peaks at 2.45 eV. Of that relaxation, 0.36 eV is the correction for the cell's size, mostly for the ions' polarisation beyond it. The motion and its forces are only those within the cell. By the forces that set off that motion, the phonons' mean energy is 75 meV, and so the Huang–Rhys factor is 14. That makes the band 0.67 eV wide at half its height in the cold, and 0.70 eV at 300 K. The two states' parabolas cross 1.4 eV up, which is the classical barrier to capture without light. Any error in HSE06's gap passes into these energies. Stiff modes rule the phonons' mean energy, so the Huang–Rhys factor is a lower bound. This isn't the light of a transition within Ti's own d or f shells, which wasn't calculated. This hybrid's light, as it's calculated here, wasn't checked against measurement.", "Where Ti has a partly filled d or f shell, its levels are less sure, since its starting structures and spins come from semilocal functionals, and a hybrid too can misplace such a shell. At a charge of −1 the extra electrons spread widely from each of the search's usual starting structures that settled in PBEsol, whose conduction band lies too low. So four distorted starting structures were relaxed again at a k-point where that band lies 1.19 eV higher. None gave a settled structure with those electrons localised in the gap. A DX centre isn't ruled out.", "HSE06 often makes so wide a gap too narrow, by a few tenths of an eV or, in the widest, by over 2 eV, so levels may lie further from one edge or both than is given, and one just inside the true gap may be missed."], "on DD-RSH-CAM": ["Our DFT code then relaxed the perfect cell and three of the defect's structures in DD-RSH-CAM, on the same lattice. The perfect cell's atoms moved by up to 0.06 Å, which gained 0.18 eV, and the defect's structures were given the same moves beforehand. The valence-band top and the gap of 5.72 eV are DD-RSH-CAM's by our DFT code for the crystal's own cell, whose atoms were relaxed likewise, but on a k-mesh and with its symmetry kept. That widened the gap by 0.04 eV. DD-RSH-CAM's share of exact exchange falls from 100% at short range to 26% at long range, which is the inverse of the crystal's electronic permittivity, and is half way between at 0.3 Å.", "At each structure's end our DFT code searched for a lower electronic state, with the net spin free. The atoms were held in that search, so it can miss a state that is lower only once they have moved. For the states that count it found none more than 0.03 eV lower.", "With r²SCAN, VASP also relaxed the states that are stable or nearly so in a larger supercell, of 160 atoms whose images lie 12.2 Å apart, and corrected them likewise. That changed their energies by −0.01 eV at +1 and −0.01 eV at 0. DD-RSH-CAM wasn't run in that cell, and its energies at those charges are given the same changes. Any other charge takes the change of the nearest one that was repeated without a trapped carrier. Where its own electron is spread and not trapped, that state takes the change of the one without it.", "As the Fermi level rises through the gap, the defect's charge goes from +1 to 0. (+1/0) lies 4.23 eV above the valence-band top and 1.49 eV below the conduction-band bottom. No negative state was found to be stable in the gap (but no starting structure put a second electron into the first one's distortion).", "Counting from the valence-band top, the study from r²SCAN's energies, in HSE06's gap of 4.2 eV, has (+1/0) at 3.09 eV. That puts (+1/0) 1.11 eV below HSE06's conduction-band bottom. That study's energy at a charge of 0 isn't plain r²SCAN's, whose self-interaction tends to spread a carrier. The trapped electron's energy is taken from its orbital, as calculated in the same structure without that carrier. Not all of that study's levels are settled.", "At a charge of +1, it has 6 O at 1.86 to 2.09 Å, where Ga had 6 O at 1.93 to 2.08 Å. At a charge of 0, with one unpaired electron and 88% of the atoms' spin on one Ti, it has 6 O at 1.96 to 2.14 Å, where Ga had 6 O at 1.93 to 2.08 Å.", "The defect's own relaxation in DD-RSH-CAM gained 0.04 eV at +1 and 0.03 eV at 0. With self-interaction taken out, the study in r²SCAN traps an electron 1.11 eV from the conduction-band bottom, at a charge of 0. Methods can differ by half an eV or more on such a carrier, even on one structure.", "At a charge of 0 the defect can capture a hole from the valence-band top, which frees 4.23 eV. The atoms then move, by 1.3 amu^½ Å in mass-weighted distance, and give 1.15 eV to phonons, so the emission peaks at 3.08 eV. Of that relaxation, 0.37 eV is the correction for the cell's size, mostly for the ions' polarisation beyond it. The motion and its forces are only those within the cell. By the forces that set off that motion, the phonons' mean energy is 78 meV, and so the Huang–Rhys factor is 15. That makes the band 0.70 eV wide at half its height in the cold, and 0.74 eV at 300 K. The two states' parabolas cross 2.1 eV up, which is the classical barrier to capture without light. Any error in DD-RSH-CAM's gap passes into these energies. Stiff modes rule the phonons' mean energy, so the Huang–Rhys factor is a lower bound. This isn't the light of a transition within Ti's own d or f shells, which wasn't calculated. This hybrid's light, as it's calculated here, wasn't checked against measurement.", "Where Ti has a partly filled d or f shell, its levels are less sure, since its starting structures and spins come from semilocal functionals, and a hybrid too can misplace such a shell. At a charge of −1 the extra electrons spread widely from each of the search's usual starting structures that settled in PBEsol, whose conduction band lies too low. So four distorted starting structures were relaxed again at a k-point where that band lies 1.19 eV higher. None gave a settled structure with those electrons localised in the gap. A DX centre isn't ruled out.", "In our tests on oxides of Zn, Cd or main-group metals, DD-RSH-CAM's gap was usually wider than the measured one, in nine of them by 0.7 eV on average. So this gap may be too wide, and levels may lie nearer one edge or both than is given."]}, "run_times": ["HSE06 single point, with a search for lower states, in our DFT code (80 atoms): 228 s on 8 vCPUs (AMD EPYC).", "HSE06 relaxation, with a search for lower states, in our DFT code (80 atoms): 163 s on 8 vCPUs (AMD EPYC).", "HSE06 band edges of the host in our DFT code (10 atoms): 18 s on 16 vCPUs (AMD EPYC).", "HSE06 relaxation of the host's own cell in our DFT code (10 atoms): 97 s on 8 vCPUs (Intel Xeon).", "HSE06 band edges of the host in our DFT code (10 atoms): 29 s on 8 vCPUs (AMD EPYC).", "HSE06 relaxation, with a search for lower states, in our DFT code, 2 runs (80 atoms): 18 to 28 s each on one H100.", "HSE06 relaxation, with a search for lower states, in our DFT code (80 atoms): 25 s on one H200.", "DD-RSH-CAM single point, with a search for lower states, in our DFT code (80 atoms): 378 s on 8 vCPUs (AMD EPYC).", "DD-RSH-CAM relaxation, with a search for lower states, in our DFT code (80 atoms): 300 s on 8 vCPUs (AMD EPYC).", "DD-RSH-CAM band edges of the host in our DFT code (10 atoms): 24 s on 16 vCPUs (AMD EPYC).", "DD-RSH-CAM relaxation of the host's own cell in our DFT code (10 atoms): 240 s on 8 vCPUs (Intel Xeon).", "DD-RSH-CAM band edges of the host in our DFT code (10 atoms): 210 s on 8 vCPUs (Intel Xeon).", "DD-RSH-CAM relaxation, with a search for lower states, in our DFT code (80 atoms): 30 s on one H100.", "DD-RSH-CAM relaxation, with a search for lower states, in our DFT code, 2 runs (80 atoms): 41 to 51 s each on one H200.", "HSE06 single point, with a search for lower states, in our DFT code (80 atoms): 13 s on one H200.", "DD-RSH-CAM single point, with a search for lower states, in our DFT code (80 atoms): 17 s on one H200.", "HSE06 single point of a reference in our DFT code, 2 runs (2 to 4 atoms): 37 s each on 8 vCPUs (AMD EPYC).", "r²SCAN single point, with a search for lower states, in our DFT code, 3 runs (80 atoms): 34 to 55 s each on 8 vCPUs (AMD EPYC).", "r²SCAN single point of a reference in our DFT code, 2 runs (2 to 4 atoms): 4 to 6 s each on 8 vCPUs (AMD EPYC)."]}